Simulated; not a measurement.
{"formula": "Cd2Ge2As3P", "space_group": "C2", "property": "point defect", "of": {"defect": "Co on Ge's site"}, "method": {"name": "HSE06 supercell at one k-point, with the atoms held where r²SCAN+rVV10 left them after a search in PBEsol, and corrected for its size", "program": "VASP 6.6.1, with our DFT code for the band gap and the permittivities, and pydefect 0.10.1 for the correction", "known_error": "Twelve levels of V to Ni in five semiconductors, none an oxide or halide, lay 0.2 eV too near the valence band on average and up to 0.75."}, "notes": ["Only the nearest neighbours are listed, so longer bonds may be left out."], "caution": "Some of these results are doubtful; see the notes after them.", "values": {"host_band_gap_eV": 0.82, "stable_charges": [0, -1, -2], "transition_levels": [{"charges": "0/-1", "above_valence_band_eV": null, "below_conduction_band_eV": null}, {"charges": "-1/-2", "above_valence_band_eV": 0.34, "below_conduction_band_eV": 0.47}]}, "structure": {"cell": {"a": 12.538, "b": 5.921, "c": 5.879, "beta": 117.47}, "sites": [["Cd", "4c", 0.1205, 0, 0.8608], ["Ge", "4c", 0.1236, 0.5125, 0.3781], ["As", "2a", 0, 0.2878, 0], ["As", "4c", 0.2505, 0.2608, 0.7244], ["P", "2b", 0, 0.7225, 0.5]], "relaxed_in": "r²SCAN+rVV10", "starting_structure": "a calculated one from the Open Quantum Materials Database"}, "ground_state": {"method": "r²SCAN+rVV10", "program": "our DFT code", "energy_above_hull_meV_per_atom": 2, "magnetic_order": "none"}, "notes_on_the_results": {"notes": ["Charges from +3 to −3 were calculated, in a supercell of 48 atoms whose images lie 10.9 Å apart. There, at one mean-value k-point, away from Γ, VASP relaxed 32 defect structures with PBEsol, and then, with r²SCAN+rVV10, the best at each charge that the defect held. A relaxation stops, often at its first step in the second functional, once it is predicted to gain under 4 meV more in the first or 8 meV in the second, and that gain is counted. One that runs out of steps may have up to 50 meV left. The size correction (after Kumagai and Oba) uses a static permittivity of 13.7 to 14.2 by axis, from our DFT code's perturbation theory with r²SCAN. That functional gives this crystal a direct gap of only 0.45 eV, so the permittivity is a rough one, from a coarse k-mesh that avoids the points of high symmetry.", "VASP then ran HSE06 on five of the defect's structures and on the perfect cell, with the atoms held. Those are the states that were stable in r²SCAN or might become so, and the hybrid hasn't tested any other charge. The valence-band top is the perfect cell's highest level, moved by r²SCAN's step from its k-point to the true top, and the gap of 0.8 eV is HSE06's by our DFT code.", "A carrier is widely spread in the hybrid. In so small a cell its exchange with itself and the size correction then make its level too deep, so that isn't settled. In our tests such acceptors came out 0.15 to 0.35 eV deeper than measured.", "As the Fermi level rises through the gap, the defect's charge goes from 0 to −1, then −2. (0/−1) isn't settled, and came out 0.34 eV above the valence-band top and 0.48 eV below the conduction-band bottom. (−1/−2) lies 0.34 eV above the valence-band top and 0.47 eV below the conduction-band bottom. No positive state was found to be stable in the gap (though the crossing (+1/0) lies only 0.31 eV inside the valence band).", "Counting from the valence-band top, the study from r²SCAN+rVV10's energies, in the same gap, has (+1/0) at 0.14 eV; (0/−1) at 0.56 eV; (−1/−2) at 0.60 eV. Not all of that study's levels are settled.", "At a charge of −1, with four unpaired electrons and 75% of the atoms' spin on one Co, it has 1 P at 2.20 Å and 3 As at 2.31 Å, where Ge had 1 P at 2.34 Å and 3 As at 2.43 Å. At a charge of −2, with three unpaired electrons and 88% of the atoms' spin on one Co, it has 1 P at 2.21 Å and 3 As at 2.32 Å, where Ge had 1 P at 2.34 Å and 3 As at 2.43 Å. At a charge of 0, with one unpaired electron and 73% of the atoms' spin on one Co, it has 1 P at 2.16 Å and 3 As at 2.25 Å, where Ge had 1 P at 2.34 Å and 3 As at 2.43 Å.", "At a charge of 0, HSE06 leaves a force of 1.1 eV/Å, net of any in the perfect cell, on an atom, so that state might gain up to some tenths of an eV by relaxing. At a charge of 0 a carrier has a wide orbital, which in so small a cell gains up to 0.11 eV too much by exchange with itself, so it may be bound that much less.", "At a charge of +1 at least one starting structure didn't settle, or rearranged the whole cell, and is left out. Where Co has a partly filled d or f shell, its levels are less sure, since its structures and spins are r²SCAN's, and a hybrid too can misplace such a shell.", "The remaining notes are on the crystal's structure and ground state.", "In r²SCAN+rVV10, a gap as narrow as this crystal's is often half the real one, or less."]}, "run_times": {"this_property": ["Our DFT code, r²SCAN single point, 2 runs (8 atoms): 12 s (48 k-points) and 16 s (200 k-points) on 4 vCPUs (Intel Xeon 6975P-C).", "Our DFT code, r²SCAN single point with band energies, 3 runs (8 atoms): from 11 s (135 k-points, bands at 5 k-points) to 31 s (135 k-points, bands at 172 k-points) on 4 vCPUs, summing to 60 s.", "Our DFT code, HSE06 single point with band energies (8 atoms, 75 k-points, bands at 2 k-points): 69 s on 16 vCPUs (AMD EPYC).", "Our DFT code, r²SCAN DFPT permittivity and Born charges with their ground state (8 atoms, 50 k-points): 1.9 min on 16 vCPUs (AMD EPYC).", "Our DFT code, r²SCAN DFPT Γ-point phonons with their ground state (8 atoms, 50 k-points): 13 min on 16 vCPUs (AMD EPYC).", "pydefect, finite-size charge corrections, 40 runs: 2 to 3 s each on 4 vCPUs, summing to 85 s.", "Its runs, timed or not, include those on the perfect crystal, and the semilocal search for the defect's structures."]}}